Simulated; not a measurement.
{"material": "amorphous SiO₂/largely crystalline HfO₂ with an oxide layer of 75% Dy and 25% Rb", "family": "dipole layers between amorphous silica and largely crystalline hafnia", "design": {"dopant": "Rb", "codopant": "Dy", "share": 75}, "added_cations_1e14_per_cm2": {"Dy": 5.44, "Rb": 1.81}, "method": "Learned potentials made this structure. NEP89 quenched the two films, and PET-MAD relaxed them, and then, with every mass set to 25 u, melted the middle of the stack at 5000 K, held it at 3200 K for 4.5 ps, cooled it to 1400 K in 9 ps and then to 100 K, and relaxed it. r²SCAN in our DFT code at 500 eV (PAW, Γ point, dipole correction) then relaxed it for up to 12 steps, towards 0.12 eV/Å. Atoms tagged 0 stayed where the potentials put them, and those tagged 2 moved as one body. The undoped stacks' and crystalline oxides' values were calculated beforehand in our DFT code, with the same PAW files. A threshold shift is the vacuum step of a blank, which is the same stack with a layer of HfO₂, less this stack's. The learned potential is poor for open 4f shells, so it melted Y in place of Dy, and only the DFT relaxation tells the two apart. There Dy is trivalent, with its 4f electrons held in the core, so their levels are left out of the gap.", "check_against_measurements": "This method missed its check: for six elements, differences between mean shifts were 0.32 V off, where 0.25 was allowed and predicting no change gives 0.44. That supports a large change's direction, and not its size. The other quantities are unchecked. Measured with Dy alone, in other stacks: about −0.25 V from a 1 nm cap, of which an unknown share reached the interface (Van Elshocht et al., Journal of Vacuum Science and Technology B 27, 209, 2009). No measured shift was compared for Rb.", "limits": "There is no silicon channel, gate metal or fixed charge, and the layer was put at the interface by hand. The potentials have no explicit long-range electrostatics. PET-MAD's energies favour large dipoles more than r²SCAN's do, so it probably exaggerates differences between layers. The slab's free faces can set its gap. The melt's height is fixed by an assumed volume for each oxide, which the added thickness mostly repeats.", "note": "This is one small glass. Its step scatters from glass to glass by 0.6 to 1.2 V, depending on the layer, so only the mean of many is a prediction. A state's shares are as our DFT code divides it among the atoms, and another division would give other shares.", "caution": "Some of these results are doubtful; see the notes after them.", "zero_of_the_shifts": "The blank only adds HfO₂ to HfO₂, which should shift nothing, yet its vacuum step lies 0.26 ± 0.05 V from that of the stack with no layer, for an unknown cause. So the zero of these shifts is unsure by about that much, and those from the blank were mostly more negative than the measured ones.", "threshold_shift_of_all_cells_V": {"mean": -0.789, "standard_error": 0.092, "cells": 127, "mean_from_the_stack_with_no_layer": -0.521}, "r2SCAN": {"vacuum_step_hafnia_less_silica_eV": -0.799, "slab_gap_eV": 4.238, "highest_filled_state_shares": {"O": 0.95, "Si": 0.01, "Hf": 0.03, "Dy": 0.01, "Rb": 0.0}, "lowest_empty_state_shares": {"O": 0.4, "Si": 0.0, "Hf": 0.6, "Dy": 0.0, "Rb": 0.0}, "threshold_shift_V": -0.891, "largest_force_left_eV_per_angstrom": 0.097, "dopants": {"Dy": {"effective_coordination_number": 5.3, "oxygen_bond_angstrom": 2.261, "share_of_its_oxygens_on_Si": 0.29, "share_of_its_oxygens_on_Hf": 0.71}, "Rb": {"effective_coordination_number": 5.69, "oxygen_bond_angstrom": 2.986, "share_of_its_oxygens_on_Si": 0.92, "share_of_its_oxygens_on_Hf": 0.15}}, "Si_O_Si_bridges": 44, "oxygens_on_one_Si": 8, "O_O_bonds": 0}, "structure_from_the_learned_potentials": {"cell_angstrom": [10.5, 10.5, 29.0], "elements": "O O O O O O O O O Si O O Si Si O Si Si Si O O O O O O O Si O O O O O Si O O O O O O O O O O Si Si Si O Si O O O Si O O O Si Si O O Si Si Si O Si O Si Si O O Si O Si Si O Hf O O O O O O O Hf Hf O O O Hf Hf O Hf O O O Hf Hf O Hf O O O Hf O O O O O O Hf O O O O Hf O O Hf O Hf Hf O O O O Hf O Hf O O O O O Hf O Hf Hf O Hf Hf O Hf O Hf O O O Dy Rb O O Dy O Dy O O Dy O Dy O O Dy O Rb", "tags": "100100010010101110101101110110001101111000110010000000101110111110110000222121121221112121122211111112121211212221111122122112111222221221222122111111111111111111", "positions_angstrom": [[1.626, 3.315, 12.872], [7.977, 2.748, 6.71], [0.426, 9.484, 7.293], [4.688, 8.146, 12.905], [2.584, 2.646, 5.583], [4.185, 0.449, 6.044], [9.515, 9.741, 5.106], [1.658, 5.634, 9.735], [2.039, 4.202, 7.609], [7.746, 1.691, 7.906], [0.084, 9.74, 12.309], [6.371, 1.012, 7.449], [3.17, 1.821, 9.033], [0.568, 9.525, 5.666], [8.206, 4.308, 14.708], [5.075, 4.349, 9.072], [2.188, 6.513, 11.019], [9.56, 9.828, 8.081], [6.417, 10.412, 10.117], [1.297, 8.131, 5.169], [8.564, 6.133, 9.965], [3.965, 0.53, 9.568], [8.597, 4.931, 5.469], [8.501, 8.303, 11.556], [7.605, 2.161, 9.456], [1.83, 4.853, 13.545], [0.085, 3.268, 6.081], [8.251, 5.772, 12.461], [6.09, 4.373, 13.095], [8.351, 9.051, 7.325], [9.152, 0.88, 7.91], [5.559, 10.349, 6.702], [2.381, 2.327, 10.417], [1.48, 5.761, 12.242], [2.138, 6.81, 7.345], [4.299, 2.953, 8.572], [9.746, 9.488, 9.637], [2.247, 6.062, 16.719], [3.275, 4.986, 14.275], [9.245, 4.48, 8.053], [2.243, 1.184, 7.735], [7.773, 6.522, 7.42], [7.914, 6.843, 11.299], [4.873, 7.513, 11.458], [9.147, 3.828, 6.544], [1.614, 5.299, 5.286], [5.512, 3.364, 12.007], [8.038, 7.598, 5.083], [1.598, 0.23, 5.333], [6.657, 4.666, 8.68], [1.607, 3.85, 6.091], [4.051, 5.562, 8.603], [10.165, 6.702, 6.449], [6.602, 9.758, 5.562], [7.25, 1.161, 10.714], [1.216, 6.734, 6.01], [2.467, 0.817, 12.762], [3.789, 6.325, 11.232], [5.04, 9.842, 9.47], [2.69, 1.112, 6.166], [7.336, 5.216, 13.713], [1.789, 8.023, 10.875], [9.429, 9.61, 11.245], [4.504, 8.648, 10.358], [2.645, 2.25, 12.112], [8.066, 5.465, 8.6], [5.229, 4.15, 10.647], [8.567, 0.53, 11.396], [8.619, 6.443, 6.047], [5.19, 9.317, 7.934], [2.451, 5.576, 8.357], [8.099, 9.102, 5.713], [5.535, 3.948, 22.099], [4.065, 7.449, 23.487], [2.769, 2.202, 23.862], [4.084, 5.67, 20.034], [5.212, 9.198, 23.912], [6.817, 5.772, 20.286], [6.906, 2.225, 20.039], [8.064, 3.95, 21.909], [4.828, 9.026, 16.242], [6.651, 5.698, 22.39], [1.401, 2.202, 22.387], [1.632, 2.162, 20.189], [9.282, 5.8, 19.638], [9.688, 3.785, 17.898], [1.402, 9.2, 22.384], [1.066, 7.093, 15.606], [10.463, 2.198, 23.913], [2.934, 0.56, 19.909], [2.384, 7.946, 14.35], [2.77, 9.203, 23.859], [2.768, 5.705, 23.861], [4.065, 0.449, 23.489], [8.335, 3.926, 19.633], [1.405, 1.989, 16.332], [3.094, 3.904, 19.851], [4.39, 1.989, 16.654], [4.589, 3.901, 18.395], [4.484, 7.792, 18.834], [5.736, 9.118, 17.97], [2.815, 7.45, 21.902], [1.959, 9.254, 20.287], [5.21, 5.698, 23.912], [1.799, 0.398, 18.267], [8.019, 5.702, 23.866], [4.209, 2.136, 20.058], [5.448, 1.965, 18.435], [0.285, 3.951, 22.1], [6.872, 9.205, 20.185], [0.286, 7.451, 22.099], [10.463, 9.2, 23.912], [9.316, 7.45, 23.492], [9.374, 9.026, 19.504], [9.71, 0.534, 17.996], [5.519, 5.766, 18.587], [7.024, 7.362, 18.039], [0.473, 9.361, 18.218], [4.064, 3.948, 23.49], [8.065, 0.45, 21.908], [1.304, 7.574, 18.582], [8.021, 2.202, 23.867], [8.066, 7.449, 21.908], [0.454, 2.212, 18.179], [1.64, 5.593, 20.275], [6.652, 2.201, 22.392], [5.028, 5.75, 16.625], [6.893, 0.435, 18.066], [6.327, 6.922, 11.07], [2.815, 0.451, 21.903], [5.537, 0.451, 22.1], [9.318, 0.449, 23.491], [0.286, 0.45, 22.096], [1.4, 5.702, 22.386], [2.808, 7.321, 19.847], [5.212, 2.199, 23.917], [6.653, 9.2, 22.389], [8.288, 0.48, 19.581], [5.539, 7.449, 22.099], [9.315, 3.95, 23.494], [8.02, 9.203, 23.865], [8.11, 7.457, 19.819], [2.812, 3.951, 21.905], [10.462, 5.701, 23.914], [1.013, 9.145, 16.34], [0.522, 5.544, 18.272], [10.186, 3.782, 10.757], [6.77, 6.445, 14.616], [9.426, 2.19, 19.853], [7.992, 5.598, 16.43], [6.55, 2.119, 11.797], [4.534, 7.167, 14.914], [9.851, 6.689, 16.69], [4.126, 2.75, 12.486], [3.41, 4.118, 16.388], [1.943, 3.794, 18.206], [2.168, 9.206, 12.574], [4.39, 0.094, 18.568], [0.685, 5.325, 14.573], [2.903, 0.402, 16.355], [7.096, 4.359, 18.092], [9.926, 1.889, 14.343]]}, "structure_after_r2SCAN": {"cell_angstrom": [10.5, 10.5, 29.0], "elements": "O O O O O O O O O Si O O Si Si O Si Si Si O O O O O O O Si O O O O O Si O O O O O O O O O O Si Si Si O Si O O O Si O O O Si Si O O Si Si Si O Si O Si Si O O Si O Si Si O Hf O O O O O O O Hf Hf O O O Hf Hf O Hf O O O Hf Hf O Hf O O O Hf O O O O O O Hf O O O O Hf O O Hf O Hf Hf O O O O Hf O Hf O O O O O Hf O Hf Hf O Hf Hf O Hf O Hf O O O Dy Rb O O Dy O Dy O O Dy O Dy O O Dy O Rb", "tags": "100100010010101110101101110110001101111000110010000000101110111110110000222121121221112121122211111112121211212221111122122112111222221221222122111111111111111111", "positions_angstrom": [[1.481, 3.184, 12.815], [7.977, 2.748, 6.71], [0.426, 9.484, 7.293], [4.326, 8.065, 12.927], [2.584, 2.646, 5.583], [4.185, 0.449, 6.044], [9.515, 9.741, 5.106], [1.596, 5.616, 9.697], [2.039, 4.202, 7.609], [7.746, 1.691, 7.906], [-0.03, 9.636, 12.338], [6.371, 1.012, 7.449], [3.168, 1.804, 9.022], [0.568, 9.525, 5.666], [7.904, 4.261, 14.807], [5.069, 4.333, 9.051], [2.087, 6.439, 11.026], [9.56, 9.828, 8.081], [6.397, 10.357, 10.112], [1.297, 8.131, 5.169], [8.449, 6.075, 10.037], [3.976, 0.526, 9.56], [8.597, 4.931, 5.469], [8.375, 8.284, 11.515], [7.578, 2.137, 9.461], [1.598, 4.718, 13.51], [0.085, 3.268, 6.081], [8.109, 5.821, 12.611], [5.957, 4.317, 13.056], [8.351, 9.051, 7.325], [9.152, 0.88, 7.91], [5.559, 10.349, 6.702], [2.328, 2.286, 10.374], [1.349, 5.646, 12.202], [2.138, 6.81, 7.345], [4.285, 2.941, 8.539], [9.719, 9.468, 9.637], [1.684, 5.82, 16.795], [2.984, 4.869, 14.332], [9.245, 4.48, 8.053], [2.243, 1.184, 7.735], [7.773, 6.522, 7.42], [7.786, 6.806, 11.368], [4.706, 7.468, 11.492], [9.147, 3.828, 6.544], [1.614, 5.299, 5.286], [5.412, 3.291, 11.979], [8.038, 7.598, 5.083], [1.598, 0.23, 5.333], [6.657, 4.666, 8.68], [1.607, 3.85, 6.091], [4.051, 5.562, 8.603], [10.165, 6.702, 6.449], [6.602, 9.758, 5.562], [7.2, 1.121, 10.704], [1.216, 6.734, 6.01], [2.376, 0.702, 12.665], [3.687, 6.233, 11.203], [5.008, 9.801, 9.478], [2.69, 1.112, 6.166], [7.113, 5.195, 13.777], [1.716, 7.96, 10.94], [9.349, 9.563, 11.24], [4.463, 8.596, 10.348], [2.544, 2.154, 12.069], [8.066, 5.465, 8.6], [5.197, 4.087, 10.617], [8.524, 0.507, 11.387], [8.619, 6.443, 6.047], [5.19, 9.317, 7.934], [2.451, 5.576, 8.357], [8.099, 9.102, 5.713], [4.897, 3.696, 22.155], [3.427, 7.197, 23.542], [2.132, 1.95, 23.917], [3.444, 5.429, 20.094], [4.574, 8.946, 23.968], [6.197, 5.517, 20.344], [6.264, 1.987, 20.111], [7.427, 3.698, 21.965], [4.336, 8.783, 16.309], [6.014, 5.446, 22.446], [0.763, 1.949, 22.442], [0.991, 1.919, 20.239], [8.649, 5.57, 19.613], [9.06, 3.541, 17.94], [0.764, 8.948, 22.44], [0.591, 6.87, 15.621], [9.825, 1.946, 23.969], [2.292, 0.322, 19.966], [2.019, 7.792, 14.478], [2.133, 8.951, 23.915], [2.131, 5.452, 23.916], [3.427, 0.196, 23.545], [7.702, 3.682, 19.687], [0.704, 1.677, 16.36], [2.446, 3.663, 19.896], [3.729, 1.765, 16.742], [3.975, 3.685, 18.463], [3.857, 7.541, 18.887], [5.135, 8.881, 18.072], [2.177, 7.198, 21.958], [1.315, 9.01, 20.337], [4.572, 5.446, 23.968], [1.172, 0.153, 18.318], [7.382, 5.449, 23.922], [3.56, 1.903, 20.106], [4.812, 1.725, 18.504], [-0.353, 3.699, 22.156], [6.234, 8.95, 20.241], [-0.352, 7.199, 22.155], [9.826, 8.948, 23.968], [8.678, 7.198, 23.548], [8.749, 8.782, 19.573], [9.086, 0.27, 18.066], [4.908, 5.538, 18.676], [6.434, 7.125, 18.114], [-0.144, 9.108, 18.267], [3.426, 3.696, 23.546], [7.427, 0.198, 21.963], [0.668, 7.324, 18.648], [7.384, 1.95, 23.923], [7.429, 7.197, 21.964], [-0.18, 1.96, 18.2], [1.003, 5.333, 20.311], [6.015, 1.948, 22.448], [4.523, 5.529, 16.674], [6.271, 0.206, 18.14], [6.192, 6.888, 11.223], [2.177, 0.198, 21.959], [4.899, 0.198, 22.156], [8.68, 0.197, 23.546], [-0.352, 0.198, 22.152], [0.762, 5.45, 22.442], [2.174, 7.074, 19.902], [4.574, 1.947, 23.972], [6.015, 8.948, 22.445], [7.666, 0.236, 19.643], [4.901, 7.197, 22.154], [8.677, 3.697, 23.549], [7.383, 8.95, 23.92], [7.505, 7.219, 19.888], [2.175, 3.698, 21.961], [9.824, 5.448, 23.97], [0.466, 8.89, 16.404], [-0.072, 5.288, 18.281], [10.166, 3.644, 10.651], [6.395, 6.334, 14.69], [8.786, 1.947, 19.9], [7.429, 5.407, 16.573], [6.466, 2.051, 11.79], [4.147, 6.985, 14.963], [9.35, 6.443, 16.656], [4.02, 2.677, 12.44], [2.909, 3.945, 16.455], [1.336, 3.524, 18.214], [2.032, 9.082, 12.694], [3.768, -0.157, 18.645], [0.378, 5.133, 14.468], [2.249, 0.161, 16.413], [6.47, 4.098, 18.154], [9.412, 1.925, 14.269]]}, "notes_on_the_results": {"known_limit": "Where our DFT code holds a lanthanide's 4f shell in the core, it uses pslibrary's PAW files with an added f projector. That projector was set by agreement with VASP, so a repeat in VASP isn't wholly independent. "}, "run_times": ["melt and quench of 2 cells with the learned potential PET-MAD, 64 runs (162 atoms): 2,013 to 7,165 s each on 4 vCPUs (AMD EPYC, Intel Xeon).", "r²SCAN relaxation in our DFT code, 127 runs (162 atoms): 134 to 1,082 s each on 16 vCPUs (AMD EPYC, Intel Xeon).", "HSE06 single point in our DFT code, 4 runs (162 atoms): 441 to 840 s each on 16 vCPUs (AMD EPYC, Intel Xeon)."]}